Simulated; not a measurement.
{"formula": "Y4InGaO", "space_group": "Cmcm", "property": "relaxed structure and formation energy", "method": {"name": "r²SCAN", "program": "dft", "known_error": "On alloys and other crystals with few anions or none in our tests, it missed measured formation enthalpies by 0.05 eV per atom and volumes by 1.5% on average. Its competing phases and elements may have used any of our builds. Put on one zero, their energies agreed within 0.13 meV per atom in nine of ten, but about one magnetic run in fifty ended in another state."}, "notes": ["A learned potential took the relaxation's first steps, and DFT finished it. No distortion of lower symmetry was looked for, except any that an order of spins or orbitals brings, so the crystal may be unstable against one.", "The hull is built from a list of measured and predicted phases of these elements, in the same method. Most of those were relaxed by a learned potential and then loosely by DFT, which in a few left the potential's cell as it was.", "In our tests the cohesive energies of 22 transition metals missed by 0.4 eV per atom on average, and a compound carries its elements' errors in proportion.", "The states at the Fermi level are averaged over about 0.1 eV.", "A label such as Y1 counts that element's sites, in the structure's order.", "Our list of phases has no other structure of this formula, so none was compared."], "caution": "Some of these results are doubtful; see the notes after them.", "values": {"formation_energy_eV_per_atom": -1.301, "energy_above_hull_meV_per_atom": 77, "cohesive_energy_eV_per_atom": 4.81, "band_gap_eV": 0.0, "states_at_fermi_level_per_eV_per_atom": 0.18, "unenhanced_sommerfeld_coefficient_mJ_per_K2_per_mol_of_atoms": 0.43, "density_g_per_cm3": 5.44, "volume_Å3_per_atom": 24.24, "magnetic_order": "none", "dimensions_of_bonding": 3, "is_polar": false, "nearest_neighbours_Å": {"Y–O": 2.3, "Y–Ga": 3.01, "Y–In": 3.14}, "neighbours": {"Y1": "3 Ga (1 at 3.01 and 2 at 3.33 Å), 1 O at 3.14 Å and 2 In at 3.30 Å", "Y2": "1 O at 2.50 Å, 3 In (1 at 3.14 and 2 at 3.26 Å), 2 Ga at 3.28 Å and 4 Y at 3.53 Å", "Y3": "2 O at 2.30 Å (180° apart), 2 Ga at 3.14 Å, 2 In at 3.23 Å and 6 Y (2 at 3.23, 2 at 3.24 and 2 at 3.53 Å)", "In": "9 Y at 3.14 to 3.30 Å", "Ga": "9 Y at 3.01 to 3.33 Å", "O": "6 Y (4 at 2.30, 1 at 2.50 and 1 at 3.14 Å) [OY₆ octahedron, uneven bonds, angles 85 to 95°]"}, "lowest_mixture_of_other_formulas": [{"formula": "Y5InGa2", "space_group": "I4/mcm", "share_of_atoms": 0.571, "formation_energy_eV_per_atom": -0.613, "structure_is_from": "Alexandria"}, {"formula": "Y2O3", "space_group": "Ia-3", "share_of_atoms": 0.238, "formation_energy_eV_per_atom": -3.871, "structure_is_from": "the Materials Project"}, {"formula": "Y3In2", "space_group": "I4/mcm", "share_of_atoms": 0.119, "formation_energy_eV_per_atom": -0.592, "structure_is_by_analogy": true}, {"formula": "Y2In", "space_group": "P6_3/mmc", "share_of_atoms": 0.071, "formation_energy_eV_per_atom": -0.495, "structure_is_from": "the Materials Project"}], "energy_above_that_mixture_meV_per_atom": 77}, "structure": {"cell": {"a": 6.462, "b": 16.218, "c": 6.475}, "sites": [["Y", "4c", 0, 0.0682, 0.25], ["Y", "4c", 0, 0.4162, 0.25], ["Y", "8d", 0.25, 0.25, 0], ["In", "4c", 0, 0.6095, 0.25], ["Ga", "4c", 0, 0.8825, 0.25], ["O", "4c", 0, 0.2619, 0.25]], "relaxed_in": "r²SCAN", "before_relaxation": {"source": "a calculated one from the Alexandria database", "space_group": "Cmcm", "cell": {"a": 6.5, "b": 16.22, "c": 6.514}, "sites": [["Y", "4c", 0, 0.0688, 0.25], ["Y", "4c", 0, 0.4168, 0.25], ["Y", "8d", 0.25, 0.25, 0], ["In", "4c", 0, 0.6094, 0.25], ["Ga", "4c", 0, 0.8827, 0.25], ["O", "4c", 0, 0.2604, 0.25]]}}, "notes_on_the_results": {"notes": ["The formation energy is relative to hcp Y (ferromagnetic in r²SCAN, unlike the real metal; the moments lower that metal by about 40 meV per Y atom), tetragonal In, α-Ga and O₂ molecules.", "No lower state came from starting with parallel spins.", "It has no gap, as the valence and conduction bands overlap, by at least 0.36 eV.", "Its bands, in r²SCAN, touch or overlap only slightly, and that functional can close a real gap."]}, "run_times": {"relaxation_and_ground_state": ["The learned potential PET-MAD, first guess at the structure, which DFT may not use (14 atoms): 10 s on 4 vCPUs (AMD EPYC).", "r²SCAN single point, 2 runs (14 atoms): 18 s (120 k-points, light settings) and 42 s (36 k-points, spin-polarised) on 4 vCPUs (Intel Xeon).", "r²SCAN single point, 3 runs (14 atoms): from 9 s (270 k-points) to 21 s (120 k-points, spin-polarised, light settings) on 16 vCPUs, summing to 45 s.", "r²SCAN relaxation (14 atoms, 120 k-points, 6 steps): 10 s on 16 vCPUs (AMD EPYC).", "r²SCAN single point with band energies, 4 runs (14 atoms, 144 k-points): from 9 s (bands at 31 k-points) to 20 s (bands at 378 k-points) on 16 vCPUs (AMD EPYC), summing to 50 s.", "Together these used 33 vCPU-minutes."]}}